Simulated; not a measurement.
{"formula": "C8H10Br3Cu2NO2", "space_group": "P-1", "property": "spin–orbit splittings at the band edges", "method": {"name": "r²SCAN with spin–orbit coupling", "program": "dft", "known_error": "In our tests on 11 semiconductors with no atom heavier than tellurium, r²SCAN's split-off energies were typically 5% under the measured ones (in Carrier and Wei, arXiv:cond-mat/0403409), while its gaps are usually too narrow, and its spin splittings have had only one test against measurement (Sakano et al., arXiv:1205.3005)."}, "notes": ["The bands, and so the gap, were made self-consistent with spin–orbit coupling, with no atom moved.", "The crystal has an inversion, which with time reversal keeps every level twofold, so no band's spins are split.", "Coordinates of k are in the reciprocal axes of the conventional cell.", "The remaining notes are on the crystal's structure and ground state.", "r²SCAN binds monovalent Cu in halides too weakly against divalent Cu and the metal, by 0.3 to 0.5 eV for each Cu atom in our tests against measurement. So it makes the real CuCl, CuBr and CuI unstable, and halides with less Cu too stable.", "r²SCAN+rVV10 puts Cu's and Ag's filled d levels too high, so such a compound's gap is typically 0.6 to 1.1 eV too narrow, and can close."], "structure": {"cell": {"a": 7.763, "b": 8.517, "c": 10.116, "alpha": 86.56, "beta": 71.36, "gamma": 79.53}, "sites": [["N", "2i", 0.1463, 0.0196, 0.2588], ["H", "2i", 0.0763, 0.8715, 0.1364], ["H", "2i", 0.1291, 0.7133, 0.5039], ["H", "2i", 0.2035, 0.1767, 0.3807], ["H", "2i", 0.2624, 0.0324, 0.7568], ["H", "2i", 0.2691, 0.2775, 0.6446], ["H", "2i", 0.2932, 0.427, 0.5123], ["H", "2i", 0.3398, 0.4577, 0.6714], ["H", "2i", 0.3807, 0.8521, 0.2569], ["H", "2i", 0.3646, 0.9147, 0.0903], ["H", "2i", 0.4236, 0.0468, 0.1943], ["Cu", "2i", 0.0577, 0.585, 0.068], ["Cu", "2i", 0.3642, 0.4354, 0.0674], ["C", "2i", 0.0215, 0.9608, 0.2179], ["C", "2i", 0.0907, 0.8064, 0.5814], ["C", "2i", 0.0939, 0.1349, 0.3559], ["C", "2i", 0.164, 0.9854, 0.722], ["C", "2i", 0.222, 0.8682, 0.6195], ["C", "2i", 0.3432, 0.9545, 0.1954], ["C", "2i", 0.3459, 0.3712, 0.5947], ["C", "2i", 0.4239, 0.8109, 0.5572], ["O", "2i", 0.4604, 0.6954, 0.465], ["O", "2i", 0.4605, 0.1345, 0.4118], ["Br", "2i", 0.1275, 0.5449, 0.2852], ["Br", "2i", 0.2047, 0.2624, 0.9718], ["Br", "2i", 0.3493, 0.6817, 0.9004]], "relaxed_in": "r²SCAN+rVV10", "starting_structure": "a measured one from the Crystallography Open Database"}, "values": {"r²SCAN_gap_without_the_coupling_eV": 0.23, "r²SCAN_gap_with_the_coupling_eV": 0.23, "valence_top_at": "zone-boundary point k = (0, 0, 0.5)", "conduction_bottom_at": "near k = (−0.19, 0.39, 0.28)", "valence_spin_splitting_meV": 0, "valence_spin_splitting_coefficient_α_eV_Å": 0, "conduction_spin_splitting_meV": 0, "conduction_spin_splitting_coefficient_α_eV_Å": 0}, "ground_state": {"method": "r²SCAN+rVV10", "program": "dft", "energy_above_hull_meV_per_atom": 188, "magnetic_order": "none"}, "notes_on_the_results": {"notes": ["Without the coupling, neither edge is a threefold level that lies clear of the other bands, so no split-off energy is given.", "The remaining notes are on the crystal's structure and ground state.", "Its volume ends 7% smaller than in the measured structure from which it began. The calculation leaves out thermal and zero-point expansion."]}, "run_times": {"this_property": ["r²SCAN single point, 2 runs (52 atoms): 9 s (18 k-points) and 25 s (75 k-points) on 16 vCPUs (AMD EPYC).", "r²SCAN single point with band energies, 2 runs (52 atoms, 45 k-points): 33 s (bands at 60 k-points) and 43 s (bands at 151 k-points) on 16 vCPUs (AMD EPYC).", "r²SCAN+SOC single point with band energies (52 atoms, 32 k-points, with a search for the band edges over many further k-points): 43 s on 16 vCPUs (AMD EPYC).", "Together these used 41 vCPU-minutes."]}}